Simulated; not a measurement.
{"formula": "VNi3Pt6", "space_group": "P2_1/m", "property": "relaxed structure and formation energy", "method": {"name": "r²SCAN", "program": "our DFT code", "known_error": "On magnetic metals in our tests, it missed measured formation enthalpies by 0.08 eV per atom and volumes by 2% on average. Its competing phases and elements may have used any of our builds. Put on one zero, their energies agreed within 0.13 meV per atom in nine of ten, but about one magnetic run in fifty ended in another state."}, "notes": ["A learned potential took the relaxation's first steps, and DFT finished it. No distortion of lower symmetry was looked for, except any that an order of spins or orbitals brings, so the crystal may be unstable against one.", "The values with spin–orbit coupling rest on a further run, with no atom moved and the spins started along c. All the others leave it out. In our tests on six compounds, our DFT code and VASP differed by 0.01 eV per atom on average in the coupling's effect on the formation energy.", "The hull is built from a list of measured and predicted phases of these elements, in the same method. Most of those were relaxed by a learned potential and then loosely by DFT, which in a few left the potential's cell as it was.", "In our tests the cohesive energies of 22 transition metals missed by 0.4 eV per atom on average, and a compound carries its elements' errors in proportion.", "The states at the Fermi level are averaged over about 0.1 eV.", "A label such as Ni1 counts that element's sites, in the structure's order.", "The formation energy is relative to bcc V, ferromagnetic fcc Ni and fcc Pt.", "Our list of phases has no other structure of this formula, so none was compared.", "r²SCAN can give a metal moments that are too large, or that the real one lacks, and can choose the wrong order."], "structure": {"cell": {"a": 8.358, "b": 3.854, "c": 8.609, "beta": 91.89}, "sites": [["V", "2e", 0.0563, 0.25, 0.3915], ["Ni", "2e", 0.2543, 0.25, 0.9996], ["Ni", "2e", 0.4489, 0.25, 0.6033], ["Ni", "2e", 0.6504, 0.25, 0.1935], ["Pt", "2e", 0.1518, 0.25, 0.6967], ["Pt", "2e", 0.3623, 0.25, 0.3091], ["Pt", "2e", 0.5429, 0.25, 0.9003], ["Pt", "2e", 0.7461, 0.25, 0.491], ["Pt", "2e", 0.8462, 0.25, 0.7941], ["Pt", "2e", 0.9445, 0.25, 0.0998]], "relaxed_in": "r²SCAN", "before_relaxation": {"source": "a calculated one from the Alexandria database", "space_group": "P2_1/m", "cell": {"a": 8.434, "b": 3.865, "c": 8.677, "beta": 92.06}, "sites": [["V", "2e", 0.0592, 0.25, 0.3873], ["Ni", "2e", 0.2548, 0.25, 0.9979], ["Ni", "2e", 0.4486, 0.25, 0.6052], ["Ni", "2e", 0.6491, 0.25, 0.1965], ["Pt", "2e", 0.1472, 0.25, 0.6941], ["Pt", "2e", 0.3615, 0.25, 0.3098], ["Pt", "2e", 0.5444, 0.25, 0.9002], ["Pt", "2e", 0.7513, 0.25, 0.4929], ["Pt", "2e", 0.8463, 0.25, 0.7951], ["Pt", "2e", 0.9421, 0.25, 0.1012]]}}, "values": {"formation_energy_eV_per_atom": -0.259, "energy_above_hull_meV_per_atom": 33, "cohesive_energy_eV_per_atom": 5.53, "band_gap_eV": 0.0, "states_at_fermi_level_per_eV_per_atom": 0.84, "unenhanced_sommerfeld_coefficient_mJ_per_K2_per_mol_of_atoms": 1.98, "density_g_per_cm3": 16.75, "volume_Å3_per_atom": 13.86, "magnetic_order": "ferrimagnetic", "kind_of_order_is_decided_in_this_method": true, "net_moment_μB_per_formula_unit": 2.6, "formation_energy_with_spin_orbit_eV_per_atom": -0.248, "band_gap_with_spin_orbit_eV": 0.0, "states_at_fermi_level_with_spin_orbit_per_eV_per_atom": 0.9, "dimensions_of_bonding": 3, "is_polar": false, "nearest_neighbours_Å": {"Ni–Pt": 2.59, "V–Pt": 2.65}, "neighbours": {"V": "10 Pt at 2.65 to 2.76 Å and 2 V at 2.86 Å [cuboctahedron]", "Ni1": "10 Pt at 2.59 to 2.78 Å and 2 Ni at 2.68 Å [cuboctahedron]", "Ni2 and Ni3": "8 Pt at 2.59 to 2.70 Å and 4 Ni at 2.68 to 2.78 Å [cuboctahedron]", "Pt1": "4 Ni (1 at 2.63, 2 at 2.69 and 1 at 2.72 Å), 5 Pt (2 at 2.67, 1 at 2.71 and 2 at 2.74 Å) and 3 V (2 at 2.69 and 1 at 2.72 Å) [cuboctahedron]", "Pt2": "5 Ni at 2.59 to 2.78 Å, 1 V at 2.68 Å and 6 Pt (2 at 2.73, 2 at 2.76 and 2 at 2.77 Å) [cuboctahedron]", "Pt3": "7 Ni at 2.59 to 2.69 Å and 5 Pt (2 at 2.69, 1 at 2.72 and 2 at 2.77 Å) [cuboctahedron]", "Pt4": "4 Ni (2 at 2.63, 1 at 2.66 and 1 at 2.70 Å), 5 Pt (2 at 2.67, 1 at 2.71 and 2 at 2.76 Å) and 3 V (2 at 2.71 and 1 at 2.76 Å) [cuboctahedron]", "Pt5": "2 V at 2.65 Å, 8 Pt at 2.71 to 2.74 Å and 2 Ni at 2.77 Å [cuboctahedron]", "Pt6": "4 Ni (1 at 2.61, 2 at 2.67 and 1 at 2.76 Å), 1 V at 2.65 Å and 7 Pt (1 at 2.73, 4 at 2.74 and 2 at 2.76 Å) [cuboctahedron]"}, "shortest_distances_of_other_pairs_Å": {"V–Ni": 3.7}, "lowest_mixture_of_other_formulas": [{"formula": "VNiPt4", "space_group": "Cmmm", "share_of_atoms": 0.6, "formation_energy_eV_per_atom": -0.4, "structure_is_by_analogy": true}, {"formula": "NiPt", "space_group": "P4/mmm", "share_of_atoms": 0.4, "formation_energy_eV_per_atom": -0.132, "structure_is_from": "the Materials Project"}], "energy_above_that_mixture_meV_per_atom": 33}, "run_times": {"relaxation_and_ground_state": ["The learned potential PET-OMat, first guess at the structure, which DFT may not use (20 atoms): 7 s on 4 vCPUs (AMD EPYC).", "Our DFT code, r²SCAN single point (20 atoms, 36 k-points, spin-polarised): 59 s on 4 vCPUs (Intel Xeon).", "Our DFT code, r²SCAN single point, 54 runs: from 14 s (20 atoms, 108 k-points, light settings) to 3.5 min (40 atoms, 60 k-points, spin-polarised, light settings) on 16 vCPUs, summing to 64 min.", "Our DFT code, r²SCAN relaxation, 4 runs (20 atoms, spin-polarised): from 80 s (150 k-points, 5 steps) to 2.8 min (330 k-points, 5 steps) on 16 vCPUs (Intel Xeon), summing to 8.9 min.", "Our DFT code, r²SCAN single point with band energies (20 atoms, 330 k-points, bands at 253 k-points, spin-polarised): 3.8 min on 16 vCPUs (Intel Xeon).", "Our DFT code, r²SCAN single point with density of states (20 atoms, 72 k-points, 576-point k-mesh for the density of states, spin-polarised): 71 s on 16 vCPUs (Intel Xeon).", "Our DFT code, r²SCAN+SOC single point with density of states (20 atoms, 72 k-points, 576-point k-mesh for the density of states): 5.1 min on 16 vCPUs (Intel Xeon).", "Together these used 22 vCPU-hours."]}}